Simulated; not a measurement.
{"material": "amorphous Al₀.₅Si₀.₅N₁.₁₇ on monolayer WSe₂", "family": "amorphous insulators on monolayer channels", "design": {"channel": "WSe2", "host": "Al", "guest": "Si", "share": 0.5, "nitrogen": 1}, "what": "one cell of amorphous Al₀.₅Si₀.₅N₁.₁₇", "formula": "Al30N70Si30", "method": "Quenched from the melt with the learned potential PET-MAD, which also gave the vibrations, and relaxed with its cell in r²SCAN (our DFT code). The gap with vibrations is from one snapshot, so its difference from the gap at rest is noisy. A gap is at Γ. It passes over one filled level for every 20 anions, and up to as many empty ones that are spread over fewer than ten atoms. The optical permittivity is from r²SCAN in VASP.", "check_against_measurements": {"summary": "This method failed its check, against 20 barriers for holes by photoemission on MoS₂ and WS₂ of one or more layers. A change of insulator was 1.31 eV off (root mean square), where 0.5 was allowed and predicting no change gives 1.28. The values were 1.0 eV off, and the worst, one each of TiO₂ and ZnO, 2.5 eV. Three changes of channel on silica were 0.95 eV off, against 0.57. Six conduction edges by internal photoemission were from 0.4 eV too low to 1.4 eV too high. These figures are from before hydrogen was tethered to the anions in the melt. The channel's gap, which the barrier for electrons subtracts, is unchecked, as are the density, the permittivity and the bonds.", "properties": {}}, "caveats": ["By our own rule, a cell is partly crystallised if its cations' strongest Bragg peak is over half a perfect crystal's. Glassy ones have 0.15 to 0.4 of it, and some lie between.", "The hybrid's gaps of these glasses can miss those of real films by about 2 eV either way. Silica's is 9.9 eV against a measured 8.9 (Afanas'ev and Stesmans, 2000)."], "quench_ps": 13.8, "partly_crystallised": false, "density_g_cm3": 2.659, "optical_permittivity_zz": 3.781, "gap_ev": {"r2scan": 2.968, "hse06": 3.803, "dielectric_dependent_pbe0": 4.664, "dielectric_dependent_pbe0_with_vibrations": 4.451}, "cations": {"Al": {"anions_around": 3.9, "median_bond_angstrom": 1.879}, "Si": {"anions_around": 3.9, "median_bond_angstrom": 1.74}}, "largest_force_left_ev_angstrom": 0.039, "structure_from_learned_potential": {"lattice_angstrom": [[11.829, 0.0, 0.0], [0.0, 11.829, 0.0], [0.0, 0.0, 11.829]], "sites_fractional": [["Si", 0.1722, 0.5445, 0.3471], ["N", 0.4354, 0.5015, 0.1498], ["N", 0.3643, 0.036, 0.855], ["N", 0.9173, 0.9975, 0.5892], ["Al", 0.9642, 0.2868, 0.6245], ["N", 0.2149, 0.4017, 0.3542], ["N", 0.8821, 0.8039, 0.9899], ["Si", 0.9975, 0.0081, 0.2257], ["N", 0.7053, 0.9503, 0.0688], ["Al", 0.7591, 0.9183, 0.212], ["Si", 0.5306, 0.3391, 0.4001], ["Si", 0.2974, 0.5131, 0.1274], ["Si", 0.2521, 0.3164, 0.2494], ["Al", 0.5671, 0.6489, 0.616], ["Al", 0.1665, 0.9017, 0.0957], ["Al", 0.9482, 0.496, 0.0398], ["N", 0.8144, 0.4785, 0.9756], ["N", 0.8902, 0.9959, 0.8188], ["Al", 0.7954, 0.3257, 0.4453], ["Al", 0.6042, 0.7095, 0.1892], ["N", 0.2151, 0.5969, 0.7689], ["N", 0.2377, 0.6106, 0.2276], ["N", 0.4342, 0.301, 0.9637], ["N", 0.0336, 0.567, 0.3499], ["Al", 0.3986, 0.0989, 0.7261], ["Si", 0.591, 0.9582, 0.3488], ["N", 0.6838, 0.011, 0.6665], ["Si", 0.6892, 0.5315, 0.384], ["N", 0.8011, 0.2512, 0.2795], ["N", 0.133, 0.0217, 0.7029], ["N", 0.6591, 0.3955, 0.438], ["Al", 0.664, 0.204, 0.7736], ["N", 0.6623, 0.3263, 0.081], ["N", 0.4553, 0.2492, 0.4872], ["Si", 0.1748, 0.1132, 0.5951], ["Al", 0.3384, 0.7556, 0.2714], ["N", 0.4782, 0.7069, 0.8842], ["Si", 0.5618, 0.9347, 0.607], ["N", 0.9118, 0.8864, 0.2051], ["N", 0.2186, 0.3786, 0.8659], ["Al", 0.1645, 0.7489, 0.7469], ["Si", 0.8054, 0.1186, 0.3479], ["N", 0.0565, 0.1805, 0.5424], ["N", 0.1068, 0.971, 0.9638], ["N", 0.4534, 0.4744, 0.8019], ["N", 0.2821, 0.1946, 0.657], ["Al", 0.2268, 0.0658, 0.3156], ["N", 0.0511, 0.4863, 0.9292], ["Si", 0.5424, 0.5715, 0.8604], ["N", 0.2546, 0.7981, 0.6217], ["N", 0.6705, 0.0865, 0.8834], ["N", 0.2408, 0.3826, 0.1239], ["Si", 0.6212, 0.0493, 0.015], ["N", 0.5037, 0.0924, 0.0783], ["Si", 0.5871, 0.7543, 0.3983], ["N", 0.1397, 0.9761, 0.2305], ["Si", 0.0626, 0.3537, 0.8651], ["Al", 0.0913, 0.1269, 0.0149], ["N", 0.6456, 0.3349, 0.8453], ["N", 0.8951, 0.6266, 0.1424], ["Al", 0.9098, 0.1517, 0.8352], ["Al", 0.4604, 0.1414, 0.2236], ["Si", 0.1842, 0.5257, 0.8888], ["N", 0.0596, 0.3437, 0.7228], ["N", 0.452, 0.46, 0.384], ["N", 0.8104, 0.1612, 0.4885], ["N", 0.4687, 0.0306, 0.3332], ["Al", 0.9429, 0.5097, 0.4596], ["Al", 0.5154, 0.4, 0.0619], ["N", 0.9572, 0.4143, 0.175], ["N", 0.6943, 0.8509, 0.8567], ["Al", 0.9825, 0.8818, 0.9033], ["Si", 0.4006, 0.2806, 0.615], ["N", 0.9886, 0.1287, 0.1391], ["Si", 0.5945, 0.7624, 0.8052], ["N", 0.4102, 0.6446, 0.6144], ["Si", 0.0023, 0.9513, 0.7026], ["Si", 0.7009, 0.4021, 0.9571], ["N", 0.7064, 0.0323, 0.3059], ["Al", 0.3838, 0.1242, 0.9783], ["Al", 0.2772, 0.3075, 0.9904], ["Al", 0.3796, 0.7745, 0.7289], ["N", 0.322, 0.8051, 0.4158], ["N", 0.6748, 0.7214, 0.0578], ["N", 0.5872, 0.8807, 0.4743], ["N", 0.9069, 0.3851, 0.5284], ["Si", 0.7374, 0.9785, 0.8075], ["N", 0.0286, 0.8242, 0.7626], ["N", 0.8284, 0.5282, 0.3609], ["N", 0.6369, 0.5549, 0.247], ["Al", 0.3003, 0.9132, 0.5247], ["Si", 0.9614, 0.0921, 0.4875], ["N", 0.491, 0.2369, 0.7262], ["Al", 0.3461, 0.5329, 0.7051], ["Si", 0.3043, 0.7017, 0.5194], ["N", 0.5521, 0.2642, 0.2742], ["N", 0.2406, 0.1641, 0.0196], ["Si", 0.4916, 0.5442, 0.2744], ["Si", 0.4984, 0.3406, 0.837], ["N", 0.5303, 0.8242, 0.6917], ["Si", 0.6762, 0.2859, 0.2113], ["N", 0.5988, 0.5089, 0.9797], ["N", 0.6313, 0.6295, 0.7575], ["N", 0.2721, 0.8167, 0.8457], ["N", 0.0064, 0.2315, 0.9213], ["N", 0.309, 0.1888, 0.2678], ["N", 0.2551, 0.5966, 0.0079], ["N", 0.4786, 0.6919, 0.2924], ["N", 0.6369, 0.6417, 0.4729], ["Al", 0.2218, 0.9699, 0.8458], ["Al", 0.3468, 0.7451, 0.9608], ["Al", 0.9339, 0.2652, 0.1824], ["N", 0.2404, 0.5863, 0.466], ["Si", 0.9394, 0.7682, 0.1177], ["N", 0.3003, 0.7986, 0.1129], ["N", 0.3225, 0.4034, 0.6171], ["Si", 0.1956, 0.6911, 0.1108], ["N", 0.2458, 0.053, 0.4729], ["N", 0.4383, 0.0132, 0.594], ["N", 0.9424, 0.0664, 0.3496], ["N", 0.8229, 0.1962, 0.7107], ["N", 0.081, 0.7651, 0.0973], ["Al", 0.7385, 0.5832, 0.0606], ["Al", 0.3189, 0.4516, 0.466], ["N", 0.6441, 0.8281, 0.2813], ["Si", 0.9265, 0.5342, 0.2529], ["Al", 0.2108, 0.3331, 0.711], ["Si", 0.7995, 0.0854, 0.6155], ["Al", 0.4103, 0.1009, 0.4609], ["Si", 0.7414, 0.829, 0.9937]]}, "structure_after_r2scan": {"lattice_angstrom": [[11.765, -0.018, 0.076], [-0.018, 11.801, -0.022], [0.076, -0.022, 11.844]], "sites_fractional": [["Si", 0.172, 0.5454, 0.3477], ["N", 0.4349, 0.4964, 0.1507], ["N", 0.3667, 0.0368, 0.8548], ["N", 0.9185, 0.9961, 0.5888], ["Al", 0.9617, 0.287, 0.6249], ["N", 0.2147, 0.4026, 0.3538], ["N", 0.8834, 0.8035, 0.9899], ["Si", 0.9979, 0.0079, 0.226], ["N", 0.7072, 0.9525, 0.0671], ["Al", 0.7586, 0.9199, 0.2104], ["Si", 0.5296, 0.3387, 0.3988], ["Si", 0.2972, 0.5119, 0.1275], ["Si", 0.2496, 0.3162, 0.2482], ["Al", 0.5683, 0.6519, 0.6158], ["Al", 0.1673, 0.9018, 0.0951], ["Al", 0.9475, 0.497, 0.042], ["N", 0.8151, 0.4788, 0.9765], ["N", 0.8911, 0.9962, 0.8183], ["Al", 0.7959, 0.3272, 0.4442], ["Al", 0.6026, 0.7107, 0.1887], ["N", 0.2147, 0.5961, 0.7698], ["N", 0.2381, 0.6112, 0.2275], ["N", 0.4339, 0.2992, 0.9627], ["N", 0.0335, 0.5697, 0.3502], ["Al", 0.3987, 0.0997, 0.7256], ["Si", 0.59, 0.9598, 0.348], ["N", 0.6833, 0.0109, 0.6677], ["Si", 0.688, 0.5328, 0.3828], ["N", 0.8017, 0.2526, 0.2807], ["N", 0.1321, 0.0231, 0.7043], ["N", 0.6587, 0.3954, 0.4344], ["Al", 0.6658, 0.2041, 0.7725], ["N", 0.6642, 0.3235, 0.0801], ["N", 0.4557, 0.2483, 0.4871], ["Si", 0.1744, 0.1131, 0.5955], ["Al", 0.3378, 0.7562, 0.2711], ["N", 0.4796, 0.7061, 0.8851], ["Si", 0.5619, 0.9346, 0.6071], ["N", 0.9114, 0.8864, 0.2051], ["N", 0.218, 0.3774, 0.8654], ["Al", 0.1645, 0.7479, 0.7485], ["Si", 0.8057, 0.1196, 0.3483], ["N", 0.0574, 0.1807, 0.5412], ["N", 0.1065, 0.9705, 0.9642], ["N", 0.4538, 0.4738, 0.8009], ["N", 0.2824, 0.1945, 0.6571], ["Al", 0.2275, 0.0639, 0.317], ["N", 0.0511, 0.4868, 0.931], ["Si", 0.5437, 0.57, 0.86], ["N", 0.2548, 0.7973, 0.6224], ["N", 0.6712, 0.0884, 0.8833], ["N", 0.2374, 0.3825, 0.1234], ["Si", 0.6222, 0.0512, 0.0149], ["N", 0.5025, 0.0916, 0.0784], ["Si", 0.5841, 0.7559, 0.3965], ["N", 0.1403, 0.9745, 0.2313], ["Si", 0.0616, 0.3531, 0.8675], ["Al", 0.0909, 0.1264, 0.016], ["N", 0.6474, 0.3352, 0.8437], ["N", 0.8939, 0.627, 0.1431], ["Al", 0.9111, 0.1527, 0.8356], ["Al", 0.4586, 0.1414, 0.2234], ["Si", 0.1848, 0.525, 0.8899], ["N", 0.0577, 0.3386, 0.7255], ["N", 0.4517, 0.46, 0.3838], ["N", 0.8096, 0.1605, 0.4896], ["N", 0.4663, 0.0304, 0.3334], ["Al", 0.9427, 0.5109, 0.4606], ["Al", 0.5157, 0.3958, 0.0619], ["N", 0.9583, 0.4161, 0.1765], ["N", 0.6947, 0.8512, 0.857], ["Al", 0.9831, 0.8823, 0.9031], ["Si", 0.4013, 0.281, 0.615], ["N", 0.989, 0.1289, 0.1414], ["Si", 0.5954, 0.7615, 0.805], ["N", 0.4104, 0.6446, 0.6146], ["Si", 0.002, 0.951, 0.703], ["Si", 0.7016, 0.4022, 0.9562], ["N", 0.7051, 0.0354, 0.3041], ["Al", 0.3851, 0.1261, 0.9774], ["Al", 0.2755, 0.3064, 0.9903], ["Al", 0.3798, 0.7738, 0.7273], ["N", 0.323, 0.8048, 0.4163], ["N", 0.6746, 0.7216, 0.058], ["N", 0.5877, 0.8824, 0.4735], ["N", 0.9065, 0.3854, 0.5285], ["Si", 0.7376, 0.9791, 0.8083], ["N", 0.0278, 0.8232, 0.7619], ["N", 0.8284, 0.5315, 0.3636], ["N", 0.6383, 0.5554, 0.2446], ["Al", 0.2997, 0.9125, 0.5258], ["Si", 0.9622, 0.0917, 0.4869], ["N", 0.4927, 0.2376, 0.7243], ["Al", 0.3468, 0.5327, 0.7053], ["Si", 0.3051, 0.7013, 0.5198], ["N", 0.5506, 0.2639, 0.2729], ["N", 0.2405, 0.1629, 0.0202], ["Si", 0.4915, 0.5429, 0.273], ["Si", 0.4994, 0.3406, 0.8359], ["N", 0.5329, 0.8215, 0.6899], ["Si", 0.6766, 0.2869, 0.2115], ["N", 0.5978, 0.5073, 0.9795], ["N", 0.6327, 0.629, 0.7561], ["N", 0.2732, 0.8167, 0.8453], ["N", 0.0035, 0.2322, 0.9265], ["N", 0.3065, 0.189, 0.2673], ["N", 0.2565, 0.5956, 0.0082], ["N", 0.4775, 0.6909, 0.2904], ["N", 0.6339, 0.644, 0.4706], ["Al", 0.2233, 0.9705, 0.8469], ["Al", 0.3477, 0.7466, 0.9602], ["Al", 0.9343, 0.2666, 0.1816], ["N", 0.2393, 0.5864, 0.4668], ["Si", 0.9393, 0.768, 0.1175], ["N", 0.3013, 0.7993, 0.1121], ["N", 0.322, 0.4037, 0.6164], ["Si", 0.1967, 0.691, 0.1109], ["N", 0.2465, 0.0522, 0.474], ["N", 0.4377, 0.0119, 0.5946], ["N", 0.942, 0.0653, 0.35], ["N", 0.8255, 0.1958, 0.7104], ["N", 0.0817, 0.7644, 0.0974], ["Al", 0.7373, 0.5822, 0.0634], ["Al", 0.3176, 0.4514, 0.4657], ["N", 0.6419, 0.8305, 0.2795], ["Si", 0.9263, 0.5367, 0.2544], ["Al", 0.2099, 0.3321, 0.7109], ["Si", 0.8006, 0.0841, 0.6158], ["Al", 0.4101, 0.0997, 0.4628], ["Si", 0.7423, 0.8289, 0.9932]]}, "run_times": ["r²SCAN and HSE06 on the channel in our DFT code, 2 runs (3 to 12 atoms): 24 to 45 s each on 16 vCPUs (AMD EPYC, Intel Xeon).", "melt, quench and vibrations of the glass with PET-MAD, 6 runs (130 atoms): 1,259 to 3,785 s each on 4 vCPUs (AMD EPYC, Intel Xeon).", "r²SCAN relaxation of the glass in our DFT code, 5 runs (130 atoms): 117 to 394 s each on 16 vCPUs (AMD EPYC, Intel Xeon).", "levels of the glass in our DFT code, once with HSE06 and twice with dielectric-dependent PBE0, 5 runs (130 atoms): 137 to 277 s each on 16 vCPUs (AMD EPYC, Intel Xeon).", "r²SCAN relaxation of the glass in our DFT code, with no result: 255 s on 16 vCPUs (Intel Xeon).", "melt and quench of the film with PET-MAD, 16 runs (171 atoms): 2,177 to 3,302 s each on 4 vCPUs (AMD EPYC).", "relaxation of the sheet on the film with PET-MAD and D3, 16 runs (207 atoms): 359 to 943 s each on 4 vCPUs (AMD EPYC).", "r²SCAN+rVV10 relaxation of the stack in our DFT code, 16 runs (207 atoms): 64 to 144 s each on 16 vCPUs (AMD EPYC, Intel Xeon)."]}